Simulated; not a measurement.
{"formula": "YScIrO6", "space_group": "P-31c", "property": "altermagnetism and spin splitting", "method": {"name": "r²SCAN", "program": "dft", "known_error": "Its classing of a given order agreed with a second analysis for all 137 antiferromagnets in our tests, so it is as sure as the calculated order and structure."}, "notes": ["These values belong to the calculated collinear order, which may well not be the real one, and another order would have others.", "The values leave out spin–orbit coupling.", "The remaining notes are on the crystal's structure and ground state.", "With spin–orbit coupling a gap in r²SCAN is usually too narrow, so it needn't be nearer the real one than the gap without.", "The magnetic orders were compared without spin–orbit coupling, which is strong on Ir, and can change which is lowest.", "r²SCAN can choose the wrong magnetic order, or give one to a crystal that really has none."], "caution": "The crystal's structure or ground state is in some doubt; see the notes after the results.", "structure": {"cell": {"a": 5.24, "c": 9.632}, "sites": [["Y", "2b", 0, 0, 0], ["Sc", "2c", "1/3", "2/3", 0.25], ["Ir", "2d", "2/3", "1/3", 0.25], ["O", "12i", 0.0241, 0.3661, 0.638]], "relaxed_in": "r²SCAN", "starting_structure": "a calculated one from the Alexandria database"}, "values": {"is_altermagnet": false, "largest_spin_moment_within_a_sphere_μB": 1.13}, "ground_state": {"method": "r²SCAN", "program": "dft", "energy_above_hull_meV_per_atom": 29, "magnetic_order": "antiferromagnetic", "kind_of_order_is_decided_in_this_method": false}, "notes_on_the_results": {"notes": ["In the calculated order, spins are opposed in 2/3 of the Ir–Ir pairs at 5.24 Å and in 2/3 at 5.69 Å. The real crystal's pattern can be another.", "It isn't an altermagnet, since a translation takes one spin's atoms to the other's, which makes the two spins' bands the same at every k-point. None of the orders that were searched is one.", "The remaining notes are on the crystal's structure and ground state.", "The magnetic order is undecided, since the states that were compared may fill their orbitals differently.", "The ground state's band edges weren't searched for again with spin–orbit coupling, so its gap with that may be too wide.", "Without a U, the gap in r²SCAN of a compound with moments on an open d shell can be several times too narrow."]}}